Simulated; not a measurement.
{"formula": "BaMg2Sb2", "space_group": "P-3m1", "property": "point defect", "of": {"defect": "interstitial Ba"}, "method": {"name": "HSE06 supercell at one k-point, with the atoms held where r²SCAN+rVV10 left them after a search in PBEsol, and corrected for its size", "program": "VASP 6.6.1, with our DFT code for the band gap and the permittivities, and pydefect 0.10.1 for the correction"}, "notes": ["Charges from +2 to 0 were calculated, in a supercell of 50 atoms whose images lie 11.6 Å apart. There, at one mean-value k-point, away from Γ, VASP relaxed six defect structures with PBEsol, and then, with r²SCAN+rVV10, the best at each charge that the defect held. A relaxation stops, often at its first step in the second functional, once it is predicted to gain under 4 meV more in the first or 8 meV in the second, and that gain is counted. One that runs out of steps may have up to 50 meV left. The size correction (after Kumagai and Oba) uses a static permittivity of 13.7 to 15.5 by axis.", "Only its likeliest places were calculated, so a lower one may have been missed. Only the nearest neighbours are listed, so longer bonds may be left out.", "A shallow level's depth isn't the hybrid's own, since the model takes its mass and permittivity from the study in r²SCAN.", "The remaining notes are on the crystal's structure and ground state.", "Without spin–orbit coupling, a narrow gap in r²SCAN+rVV10 of a compound of Sb, Te, Hg or Tl can be too wide as well as too narrow.", "With spin–orbit coupling a gap in r²SCAN+rVV10 is usually too narrow, so it needn't be nearer the real one than the gap without."], "caution": "Some of these results are doubtful; see the notes after them.", "structure": {"cell": {"a": 4.773, "c": 8.145}, "sites": [["Ba", "1a", 0, 0, 0], ["Mg", "2d", "1/3", "2/3", 0.3764], ["Sb", "2d", "1/3", "2/3", 0.7316]], "relaxed_in": "r²SCAN+rVV10", "starting_structure": "a measured one from the Crystallography Open Database"}, "values": {"host_band_gap_eV": 1.36, "stable_charges": [2, 1, 0], "further_charges_may_be_stable": true, "transition_levels": [{"charges": "+2/+1", "above_valence_band_eV": 1.27, "below_conduction_band_eV": 0.09, "kind": "shallow donor"}, {"charges": "+1/0", "above_valence_band_eV": 1.34, "below_conduction_band_eV": 0.02, "kind": "shallow donor"}]}, "ground_state": {"method": "r²SCAN+rVV10", "program": "our DFT code", "energy_above_hull_meV_per_atom": 0, "magnetic_order": "none"}, "notes_on_the_results": {"notes": ["VASP then ran HSE06 on two of the defect's structures and on the perfect cell, with the atoms held. Those are the states that were stable in r²SCAN or might become so, and the hybrid hasn't tested any other charge. The valence-band top is the perfect cell's highest level, moved by r²SCAN's step from its k-point to the true top, and the gap of 1.4 eV is HSE06's by our DFT code. These values leave out spin–orbit coupling, which narrows the ground state's gap by 0.21 eV.", "As the Fermi level rises through the gap, the defect's charge goes from +2 to +1, then 0. (+2/+1) is shallow: no deeper state of its electron was found, and a hydrogen-like model with a calculated band mass of 0.34 free-electron masses binds it by roughly 0.091 eV. (+1/0) is shallow: no deeper state of its electron was found, and a hydrogen-like model with a calculated band mass of 0.34 free-electron masses binds it by roughly 0.023 eV. No negative state was found to be stable in the gap.", "Counting from the valence-band top, the study from r²SCAN+rVV10's energies, in the same gap, has (+2/+1) shallow, about 0.091 eV from the conduction-band bottom by a hydrogen-like model; (+1/0) shallow, about 0.023 eV from the conduction-band bottom by a hydrogen-like model.", "At a charge of +2, it has 6 Mg at 3.23 Å, 6 Sb at 3.37 Å and 2 Ba at 4.14 Å.", "In HSE06 some of the charge is in a band at a charge of +1, so that state is left out.", "No run was made at a negative charge, since the search stops where PBEsol shows no level of the defect's own for more electrons, so such a state isn't ruled out.", "These further numbers aren't settled. A state at a charge of +1 isn't counted, since some of the charge is in a band. If it is counted, then by HSE06's own states, at +2 and +1, (+2/+1) lies 0.32 eV below the conduction-band bottom. The energy of so spread an electron depends on the cell. At its one k-point, the perfect crystal's lowest empty level lies 0.25 eV above the conduction-band bottom, and the electron gains up to 0.08 eV by exchange with itself.", "The remaining notes are on the crystal's structure and ground state.", "Learned potentials relaxed some other structures of this formula and put them higher, and DFT didn't calculate them, so one may still be lower."], "on_the_method": {"known_error": "This sort of defect wasn't checked systematically, but donors' levels deeper than 0.1 eV were 0.3 eV from measured ones on average, and anion vacancies' 0.5 eV."}}, "run_times": {"this_property": ["Our DFT code, r²SCAN single point, 2 runs (5 atoms): 6 s (75 k-points) and 9 s (288 k-points) on 4 vCPUs.", "Our DFT code, r²SCAN single point with band energies, 3 runs (5 atoms, 75 k-points): from 7 s (bands at 18 k-points) to 12 s (bands at 68 k-points) on 4 vCPUs (AMD EPYC), summing to 30 s.", "Our DFT code, HSE06 single point with band energies (5 atoms, 144 k-points, bands at 2 k-points): 50 s on 16 vCPUs (AMD EPYC).", "Our DFT code, r²SCAN single point with band energies (5 atoms, 144 k-points, bands at 4 k-points): 7 s on 4 vCPUs (AMD EPYC).", "Our DFT code, r²SCAN DFPT Γ-point phonons, permittivity and Born charges with their ground state (5 atoms, 144 k-points, 405-point k-mesh for the density and further k-points of its own for the field's response): 33 s on 16 vCPUs (AMD EPYC).", "pydefect, finite-size charge corrections, 7 runs: 2 to 3 s each on 4 vCPUs, summing to 17 s.", "Its runs, timed or not, include those on the perfect crystal, and the semilocal search for the defect's structures."]}}